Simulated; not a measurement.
{"formula": "Ti6SiN4", "space_group": "Cmcm", "property": "surface energy and work function", "of": {"face": "(0 1 0)", "termination": "2 Ti, with Si at 0.57 Å beneath it as cut"}, "method": {"name": "r²SCAN on a slab", "program": "dft", "known_error": "In our r²SCAN tests, work functions were 0.2 eV too low on average and up to 0.7 (37 faces of 16 crystals), and five elements' mean surface energies within 21% of measurement; compounds' are untested."}, "notes": ["The surface stress is rough: in our test on one face of a metal, it went from 0.8 to 1.9 N/m with the mesh and the thickness.", "The cut breaks 33.0 Ti–Ti (3.03 to 3.07 Å), 16.5 Ti–N (2.19 Å) and 16.5 Ti–Si (2.48 to 2.87 Å) bonds per nm², for the two new faces together.", "The slab is bare and stoichiometric. A learned potential (PET-OMat) chose its cut and starting positions, from which r²SCAN relaxed it. A reconstruction may have been missed, and no other thickness was tried."], "structure": {"cell": {"a": 3.082, "b": 10.076, "c": 15.72}, "sites": [["Ti", "4a", 0, 0, 0], ["Ti", "4c", 0, 0.1411, 0.25], ["Ti", "8f", 0, 0.2768, 0.5818], ["Ti", "8f", 0, 0.4596, 0.1499], ["Si", "4c", 0, 0.8338, 0.25], ["N", "8f", 0, 0.0893, 0.1212], ["N", "8f", 0, 0.3616, 0.0384]], "relaxed_in": "r²SCAN", "starting_structure": "a calculated one from the Alexandria database", "slab": {"atoms": 66, "thickness_A": 15.1, "surface_cell": {"a": 3.08, "b": 15.72, "gamma": 90.0}}}, "values": {"surface_energy_J_per_m2": 2.65, "work_function_eV": 4.01, "tensile_surface_stress_averaged_over_directions_N_per_m": -0.3, "outer_atoms_move_out_from_slab_middle_A": {"Ti": -0.22}}, "ground_state": {"method": "r²SCAN", "program": "dft", "energy_above_hull_meV_per_atom": 35, "magnetic_order": "none"}, "run_times": {"this_property": ["The learned potential PET-OMat, first guess at the structure, which DFT may not use (22 atoms): 10 s on 4 vCPUs (Intel Xeon).", "The learned potential PET-OMat, screening and relaxations of candidate slabs, 4 runs: from 36 s (at most 112 atoms, 1 face) to 3.1 min (at most 112 atoms, 13 faces) on 16 vCPUs, summing to 5.2 min.", "r²SCAN relaxation in a fixed cell, 3 runs (cell with vacuum, 6 steps): from 47 s (22 atoms, 84 k-points) to 2.6 min (110 atoms, 18 k-points) on 16 vCPUs, summing to 4.3 min.", "r²SCAN single point, 5 runs: from 40 s (22 atoms, 990 k-points) to 1.9 min (110 atoms, 32 k-points, cell with vacuum) on 16 vCPUs (AMD EPYC), summing to 5.9 min.", "r²SCAN single point (22 atoms, 928 k-points): 10 min on 4 vCPUs (AMD EPYC 7R43).", "Together these used 4.8 vCPU-hours.", "These runs were for 3 cuts of its faces together."]}}